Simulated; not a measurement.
{"formula": "Cs2AgRhBr6", "space_group": "Fm-3m", "property": "effective masses", "method": {"name": "r²SCAN+rVV10 without spin–orbit coupling or phonons, as the bare bands' conductivity masses, averaged over each edge's carriers at 300 K", "program": "The DFT code and BoltzTraP2 26.3.1"}, "notes": ["The distance to the next band is the least at one k-point, among the states within 0.1 eV of the edge.", "Spin–orbit coupling splits a degenerate valence top, and in our tests on nine cubic crystals made the holes' density-of-states mass 1.8 times lighter.", "The remaining notes are on the crystal's structure and ground state.", "r²SCAN+rVV10 puts Cu's and Ag's filled d levels too high, so such a compound's gap is typically 1 to 2 eV too narrow, and can close."], "caution": "Some of these results are doubtful; see the notes after them.", "structure": {"cell": {"a": 10.606}, "sites": [["Cs", "8c", 0.25, 0.25, 0.25], ["Ag", "4a", 0, 0, 0], ["Rh", "4b", 0.5, 0.5, 0.5], ["Br", "24e", 0.2626, 0, 0]], "relaxed_in": "r²SCAN+rVV10", "starting_structure": "a calculated one from the Alexandria database"}, "values": {"electron_mass_mₑ": 0.35, "electron_density_of_states_mass_mₑ": 0.72, "effective_density_of_conduction_states_at_300_K_per_cm3": 1.5e+19, "conduction_bottom_at": "X", "distance_to_the_next_conduction_band_eV": 1.9, "hole_mass_mₑ": 3.6, "hole_density_of_states_mass_mₑ": 13, "effective_density_of_valence_states_at_300_K_per_cm3": 1.2e+21, "valence_top_at": "X", "distance_to_the_next_valence_band_eV": 0.0}, "ground_state": {"method": "r²SCAN+rVV10", "program": "dft", "energy_above_hull_meV_per_atom": 10, "magnetic_order": "none"}, "notes_on_the_results": {"notes": ["Two bands meet at the valence top, to within 5 meV.", "HSE06 puts the valence top at L, so the holes' masses may differ from these.", "The gap of these bands, 0.61 eV, is well under HSE06's with spin–orbit coupling, 1.40, but HSE06 can overstate the gaps of such compounds, so either may be the nearer."], "on_the_method": {"known_error": "We have no test on bands as narrow as its holes', whose masses depend strongly on the functional, and whose real carriers often hop as small polarons."}}, "run_times": {"this_property": ["r²SCAN+rVV10 single point with band energies, 2 runs (10 atoms, 5×5×5 k-mesh): 15 s (bands at 16 k-points) and 17 s (bands at 39 k-points) on 4 vCPUs (Intel Xeon).", "r²SCAN+rVV10 single point with band energies, 4 runs (10 atoms, 5×5×5 k-mesh): from 9 s (bands at 75 k-points) to 22 s (bands at 320 k-points) on 16 vCPUs (Intel Xeon), summing to 67 s.", "BoltzTraP2, band interpolation and Boltzmann transport (10 atoms, 7 bands, 297 irreducible k-points): 9 s on 4 vCPUs (Intel Xeon).", "Together these used 21 vCPU-minutes."]}}